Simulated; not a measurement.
{"formula": "C6H5Ag2BrO5S", "space_group": "P2_1/c", "property": "Bader charges", "method": {"name": "r²SCAN+rVV10, with Bader's analysis of the density", "program": "our DFT code", "known_error": "In our tests on over 100 crystals, our DFT code's and VASP's mean charges of an element differed by 0.01 e in the median, and by about 0.3 e at most, in perchlorates, where our DFT code's match a calculation with all the electrons."}, "notes": ["Sites are numbered by element in the order of the structure's list, and are given only where an element's atoms differ by 0.05 e or more.", "A Bader charge is not an oxidation state: in a salt it's usually smaller, and in an alloy it also counts how the atoms share the space.", "Our own script averages the atoms' charges, and gives any maximum of the density on a bond between two like atoms of a non-metal or metalloid to those atoms.", "The remaining notes are on the crystal's structure and ground state.", "r²SCAN+rVV10 puts Cu's and Ag's filled d levels too high, so such a compound's gap is typically 0.6 to 1.1 eV too narrow, and can close."], "structure": {"cell": {"a": 9.559, "b": 10.936, "c": 9.271, "beta": 102.21}, "sites": [["Ag", "4e", 0.0666, 0.1373, 0.4508], ["Ag", "4e", 0.2558, 0.6135, 0.891], ["H", "4e", 0.0052, 0.6958, 0.3659], ["H", "4e", 0.1336, 0.6623, 0.6243], ["H", "4e", 0.3721, 0.0339, 0.0322], ["H", "4e", 0.4596, 0.7213, 0.3721], ["H", "4e", 0.459, 0.1512, 0.6204], ["C", "4e", 0.0207, 0.6393, 0.5917], ["C", "4e", 0.0447, 0.0811, 0.8035], ["C", "4e", 0.0522, 0.1606, 0.0534], ["C", "4e", 0.1883, 0.0433, 0.8541], ["C", "4e", 0.1946, 0.123, 0.0961], ["C", "4e", 0.2623, 0.0642, 0.9983], ["O", "4e", 0.0266, 0.5627, 0.8327], ["O", "4e", 0.1952, 0.6344, 0.1672], ["O", "4e", 0.2971, 0.061, 0.6203], ["O", "4e", 0.4194, 0.5667, 0.3236], ["O", "4e", 0.4675, 0.6967, 0.916], ["S", "4e", 0.2819, 0.5299, 0.234], ["Br", "4e", 0.297, 0.1512, 0.2929]], "relaxed_in": "r²SCAN+rVV10", "starting_structure": "a measured one from the Crystallography Open Database"}, "values": {"mean_charges_e": {"Ag": 0.68, "H": 0.32, "C": 0.05, "O": -1.33, "S": 3.37, "Br": -0.03}, "charges_of_unlike_sites_e": {"H1": 0.09, "H2": 0.09, "H3": 0.15, "H4": 0.64, "H5": 0.64, "C1": -0.07, "C2": 0.73, "C3": -0.05, "C4": -0.2, "C5": -0.12, "C6": 0.02, "O1": -1.21, "O2": -1.4, "O3": -1.4, "O4": -1.41, "O5": -1.22}, "mean_basin_volumes_Å3": {"Ag": 20.5, "H": 3.9, "C": 9.2, "O": 15.8, "S": 5.2, "Br": 29.1}}, "ground_state": {"method": "r²SCAN+rVV10", "program": "our DFT code", "energy_above_hull_meV_per_atom": 287, "magnetic_order": "none"}, "notes_on_the_results": {"notes": ["The basins leave out 3% of the cell, where the density is under 0.001 electrons per bohr³.", "The remaining notes are on the crystal's structure and ground state.", "Its volume ends 7% smaller than in the measured structure from which it began. The calculation leaves out thermal and zero-point expansion."]}, "run_times": {"this_property": ["Our DFT code, r²SCAN+rVV10 single point with Bader charges (80 atoms, 40 k-points): 53 s on 16 vCPUs (AMD EPYC)."]}}